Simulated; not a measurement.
{"series": "Guests as interstitials at the Σ3 (112)[1-10] symmetric tilt boundary of IrAl (CsCl type)", "what_changes": "the guest", "about": "These values are gathered from the members' own records, and the series may have further members that aren't given here. A pair of members is compared in the methods that have both. The methods disagree on it if two put it in opposite orders, each by more than any stated margin, and it's otherwise too close to tell if one is within that margin. Signs are counted likewise. A percentage is null where the mean size is within the margin. Agreement between methods doesn't show that they're right.", "quantities": [{"quantity": "segregation energy, in eV: the guest's lowest form at the boundary less its lowest in the bulk, so negative where it's bound", "methods_and_checks": [{"for": ["H as an interstitial"], "about": "r²SCAN relaxations, from a learned potential's search, with the other methods as single points on those structures, scaled to their own lattices. They're at 0 K, with one guest in a small periodic cell. A guest is kept to its named sort of site, in the bulk too, though it may prefer another. In our tests on 6 cases in conducting compounds, twice the area moved the lowest segregation energy by 0.03 eV on average (3% of the mean size, and at most 0.05 eV), and the change in the work of separation by 0.02 eV on average (2% of the mean size, and at most 0.03 eV). Harder searches on other potentials found a form over 0.05 eV lower, in the bulk or at the boundary, in 1 of 20 random cases, and on the faces in 1 of 20. The wider cells were of NiAl, RuAl and TiN, the searches were in those, ZrN and TaN, and neither had a silicide or an antisite. An added guest in a conducting compound has many forms. Too few measurements could be compared to pass or fail our segregation energies in conducting compounds. Against the only one, a loosely measured free energy in NiAl, r²SCAN bound the guest too strongly, by 438% of the measured size."}, {"for": ["N as an interstitial", "O as an interstitial", "F as an interstitial"], "about": "r²SCAN relaxations, from a learned potential's search, with the other methods as single points on those structures, scaled to their own lattices. They're at 0 K, with one guest in a small periodic cell. A guest is kept to its named sort of site, in the bulk too, though it may prefer another. In our tests on 6 cases in conducting compounds, twice the area moved the lowest segregation energy by 0.03 eV on average (3% of the mean size, and at most 0.05 eV), and the change in the work of separation by 0.02 eV on average (2% of the mean size, and at most 0.03 eV). Harder searches on other potentials found a form over 0.05 eV lower, in the bulk or at the boundary, in 1 of 20 random cases, and on the faces in 1 of 20. The wider cells were of NiAl, RuAl and TiN, the searches were in those, ZrN and TaN, and neither had a silicide or an antisite. An added guest in a conducting compound has many forms. The perfect crystal's energy, from which a segregation energy counts, is corrected to a cell of 432 sites, by r²SCAN's change there, in every method. Too few measurements could be compared to pass or fail our segregation energies in conducting compounds. Against the only one, a loosely measured free energy in NiAl, r²SCAN bound the guest too strongly, by 438% of the measured size."}], "members": [{"member": "H as an interstitial", "r²SCAN": -1.05, "PBEsol": -0.97, "RPBE": -0.93}, {"member": "N as an interstitial", "r²SCAN": -1.93, "PBEsol": -1.73, "RPBE": -1.59}, {"member": "O as an interstitial", "r²SCAN": -1.87, "PBEsol": -1.64, "RPBE": -1.6}, {"member": "F as an interstitial", "r²SCAN": -2.22, "PBEsol": -2.03, "RPBE": -1.94}], "agreement": {"margin": 0.05, "all methods": {"on_each_member's_sign": {"agree": 4, "disagree": 0}, "on_each_pair's_order": {"agree": 5, "disagree": 0, "too_close_to_tell": 1}}, "PBEsol against r²SCAN": {"on_each_member's_sign": {"agree": 4, "disagree": 0}, "on_each_pair's_order": {"agree": 6, "disagree": 0}, "mean_difference": 0.175, "mean_absolute_difference_as_percent_of_the_mean_size": 9.9, "mean_absolute_difference_in_changes_between_members_as_percent_of_their_mean_size": 12.9}, "RPBE against r²SCAN": {"on_each_member's_sign": {"agree": 4, "disagree": 0}, "on_each_pair's_order": {"agree": 5, "disagree": 0, "too_close_to_tell": 1}, "mean_difference": 0.253, "mean_absolute_difference_as_percent_of_the_mean_size": 14.3, "mean_absolute_difference_in_changes_between_members_as_percent_of_their_mean_size": 18.8}}}, {"quantity": "change in the ideal work of separation, in eV for each guest, when the boundary is parted into two free faces, with the guest in its lowest form on or just under either face", "methods_and_checks": ["r²SCAN relaxations, from a learned potential's search, with the other methods as single points on those structures, scaled to their own lattices. They're at 0 K, with one guest in a small periodic cell. A guest is kept to its named sort of site, in the bulk too, though it may prefer another. In our tests on 6 cases in conducting compounds, twice the area moved the lowest segregation energy by 0.03 eV on average (3% of the mean size, and at most 0.05 eV), and the change in the work of separation by 0.02 eV on average (2% of the mean size, and at most 0.03 eV). Harder searches on other potentials found a form over 0.05 eV lower, in the bulk or at the boundary, in 1 of 20 random cases, and on the faces in 1 of 20. The wider cells were of NiAl, RuAl and TiN, the searches were in those, ZrN and TaN, and neither had a silicide or an antisite. An added guest in a conducting compound has many forms. Too few measurements could be compared to pass or fail our changes to cohesion in conducting compounds. r²SCAN had the right sign for 0 of 2 guests that mechanical tests find to strengthen NiAl's boundaries, or for 2 of 2 with the guest left where the cut finds it. No other compound was checked."], "members": [{"member": "H as an interstitial", "r²SCAN": -1.38, "PBEsol": -1.27, "RPBE": -1.23}, {"member": "N as an interstitial", "r²SCAN": -0.99, "PBEsol": -0.92, "RPBE": -1.14}, {"member": "O as an interstitial", "r²SCAN": -1.93, "PBEsol": -1.88, "RPBE": -1.94}, {"member": "F as an interstitial", "r²SCAN": -3.73, "PBEsol": -3.69, "RPBE": -3.79}], "agreement": {"margin": 0.05, "all methods": {"on_each_member's_sign": {"agree": 4, "disagree": 0}, "on_each_pair's_order": {"agree": 6, "disagree": 0}}, "PBEsol against r²SCAN": {"on_each_member's_sign": {"agree": 4, "disagree": 0}, "on_each_pair's_order": {"agree": 6, "disagree": 0}, "mean_difference": 0.0675, "mean_absolute_difference_as_percent_of_the_mean_size": 3.4, "mean_absolute_difference_in_changes_between_members_as_percent_of_their_mean_size": 2.6}, "RPBE against r²SCAN": {"on_each_member's_sign": {"agree": 4, "disagree": 0}, "on_each_pair's_order": {"agree": 6, "disagree": 0}, "mean_difference": -0.0175, "mean_absolute_difference_as_percent_of_the_mean_size": 4.6, "mean_absolute_difference_in_changes_between_members_as_percent_of_their_mean_size": 10.8}}}]}